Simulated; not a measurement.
{"formula": "Sc6As5Se", "space_group": "C2/m", "property": "relaxed structure and formation energy", "method": {"name": "r²SCAN", "program": "dft", "known_error": "On compounds other than oxides and halides in our tests, it missed measured formation enthalpies by 0.06 eV per atom and volumes by 1.6% on average. Its competing phases and elements may have used one too. Put on one zero, their energies agreed within 0.13 meV per atom in nine of ten, but about one magnetic run in fifty ended in another state."}, "notes": ["A learned potential took the relaxation's first steps, and DFT finished it. No distortion of lower symmetry was looked for, except any that an order of spins or orbitals brings, so the crystal may be unstable against one.", "The hull is built from a list of measured and predicted phases of these elements, in the same method. Most of those were relaxed by a learned potential and then loosely by DFT, which in a few left the potential's cell as it was.", "In our tests the cohesive energies of 22 transition metals missed by 0.4 eV per atom on average, and a compound carries its elements' errors in proportion.", "The states at the Fermi level are averaged over about 0.1 eV.", "A label such as Sc1 counts that element's sites, in the structure's order.", "The formation energy is relative to hcp Sc (ferromagnetic in r²SCAN, unlike the real metal; the moments lower it by about 40 meV per atom), black As (not its usual form) and trigonal Se.", "Our list of phases has no other structure of this formula, so none was compared."], "values": {"formation_energy_eV_per_atom": -1.674, "energy_above_hull_meV_per_atom": 0, "cohesive_energy_eV_per_atom": 5.09, "band_gap_eV": 0.0, "states_at_fermi_level_per_eV_per_atom": 0.19, "unenhanced_sommerfeld_coefficient_mJ_per_K2_per_mol_of_atoms": 0.44, "density_g_per_cm3": 4.89, "volume_Å3_per_atom": 20.48, "magnetic_order": "none", "dimensions_of_bonding": 3, "is_polar": false, "nearest_neighbours_Å": {"Sc–As": 2.69, "Sc–Se": 2.78}, "neighbours": {"Sc1": "5 As (1 at 2.69 and 4 at 2.73 Å) and 1 Se at 2.78 Å [ScAs₅Se octahedron]", "Sc2": "5 As (1 at 2.70, 2 at 2.73 and 2 at 2.74 Å) and 1 Se at 2.78 Å [ScAs₅Se octahedron]", "As1": "6 Sc (2 at 2.69 and 4 at 2.74 Å)", "As2": "6 Sc (2 at 2.70, 2 at 2.73 and 2 at 2.74 Å)", "As3": "6 Sc at 2.73 Å", "Se": "6 Sc at 2.78 Å"}, "shortest_distances_of_other_pairs_Å": {"Sc–Sc": 3.81}, "lowest_mixture_of_other_formulas": [{"formula": "Sc5As4Se", "space_group": "I4/m", "share_of_atoms": 0.833, "formation_energy_eV_per_atom": -1.685, "structure_is_by_analogy": true}, {"formula": "ScAs", "space_group": "Fm-3m", "share_of_atoms": 0.167, "formation_energy_eV_per_atom": -1.593, "structure_is_from": "the Materials Project"}], "energy_above_that_mixture_meV_per_atom": -4}, "structure": {"cell": {"a": 6.705, "b": 11.605, "c": 6.701, "beta": 109.48}, "sites": [["Sc", "4i", 0.2447, 0, 0.7535], ["Sc", "8j", 0.2455, 0.1699, 0.2464], ["As", "2a", 0, 0, 0], ["As", "4g", 0, 0.3352, 0], ["As", "4h", 0, 0.167, 0.5], ["Se", "2d", 0, 0.5, 0.5]], "relaxed_in": "r²SCAN", "before_relaxation": {"source": "a calculated one from the Alexandria database", "space_group": "C2/m", "cell": {"a": 6.718, "b": 11.623, "c": 6.718, "beta": 109.48}, "sites": [["Sc", "4i", 0.2453, 0, 0.7531], ["Sc", "8j", 0.246, 0.1695, 0.2466], ["As", "2a", 0, 0, 0], ["As", "4g", 0, 0.335, 0], ["As", "4h", 0, 0.167, 0.5], ["Se", "2d", 0, 0.5, 0.5]]}}, "notes_on_the_results": {"notes": ["The relaxed crystal is itself among the listed phases, one from Alexandria.", "No lower state came from starting with parallel spins."]}, "run_times": {"relaxation_and_ground_state": ["The learned potential PET-MAD, first guess at the structure, which DFT may not use (12 atoms): 16 s on 4 vCPUs (AMD EPYC).", "r²SCAN single point, 5 runs (12 atoms): from 17 s (36 k-points, spin-polarised) to 64 s (135 k-points, spin-polarised, light settings) on 4 vCPUs, summing to 2.4 min.", "r²SCAN relaxation (12 atoms, 180 k-points, 4 steps): 53 s on 4 vCPUs (Intel Xeon Platinum 8375C).", "r²SCAN single point with band energies (12 atoms, 192 k-points, bands at 285 k-points): 21 s on 16 vCPUs (AMD EPYC).", "Together these used 20 vCPU-minutes."]}}